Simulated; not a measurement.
{"formula": "CuTe", "space_group": "Pmmn", "property": "relaxed structure and ground state", "method": {"name": "PBE+D3", "program": "dft", "in_general": "The crystal is relaxed with density functional theory in a plane-wave PAW code, using PBE+D3, with spin. That is PBE, a GGA functional, with the D3(BJ) correction for dispersion forces. DFT starts from a learned potential's guess (PET-MAD or PET-OMat) where that lies near the starting structure, and from the starting structure too where the guess goes far. A few collinear magnetic orders are tried wherever a moment survives, and the relaxation keeps the starting symmetry unless such an order lowers it. All this is at 0 K, for perfectly ordered crystals, without zero-point energy, spin–orbit coupling or a Hubbard U."}, "structure": {"origin_choice": 2, "cell": {"a": 3.15, "b": 3.979, "c": 6.802}, "sites": [["Cu", "2a", 0.25, 0.25, 0.0432], ["Te", "2b", 0.25, 0.75, 0.2863]], "relaxed_in": "PBE+D3", "starting_structure": "a measured one from the Crystallography Open Database", "before_relaxation": {"space_group": "Pmmn", "origin_choice": 2, "cell": {"a": 3.155, "b": 4.092, "c": 6.956}, "sites": [["Cu", "2a", 0.25, 0.25, 0.0473], ["Te", "2b", 0.25, 0.75, 0.2787]]}}, "values": {"volume_Å3_per_atom": 21.31, "density_g_per_cm3": 7.45, "formation_energy_eV_per_atom": -0.006, "band_gap_eV": 0.0, "magnetic_order": "none"}, "measured": ["Measured at an unlisted temperature: a = 3.155 Å, b = 4.092 Å and c = 6.956 Å (Pertlik, Mineralogy and Petrology 71, 149, 2001; COD 1526237). The relaxed volume is 5.1% smaller. In the measured cell, the relaxed fractional coordinates put every atom within 0.06 Å of its measured place."], "notes_on_the_results": {"notes": ["Relaxed CuTe: space group Pmmn, 4 atoms in the primitive cell, 21.31 Å³ per atom, 7.45 g/cm³", "Neighbours: Cu has 4 Te (2 at 2.59 and 2 at 2.74 Å) and 6 Cu (4 at 2.60 and 2 at 3.15 Å). Te has 4 Cu (2 at 2.59 and 2 at 2.74 Å) and 2 Te at 3.15 Å.", "The strongest bonds, judged by their lengths, form layers, and the shortest contact between those is Te–Te at 3.86 Å.", "Formation energy: −0.006 eV per atom, from fcc Cu (space group Fm-3m) and trigonal Te (space group P3_121).", "Magnetism: no moments. No lower state came from starting with parallel spins.", "Band gap (PBE+D3): none, so it is a metal. The density of states at the Fermi level, averaged over about 0.1 eV, is 0.37 per eV per atom."]}, "run_times": {"this_calculation": ["PBE+D3 single point, 4 runs (4 atoms): from 4 s (108 k-points, spin-polarised) to 5 s (378 k-points, spin-polarised, light settings) on 4 vCPUs (AMD EPYC), summing to 18 s.", "PBE+D3 relaxation (4 atoms, 392 k-points, 10 steps): 20 s on 4 vCPUs (Intel Xeon).", "PBE+D3 relaxation (4 atoms, 2,352 k-points, 6 steps): 10 s on 16 vCPUs (AMD EPYC).", "PBE+D3 single point with band energies (4 atoms, 504 k-points, bands at 414 k-points): 12 s on 4 vCPUs (Intel Xeon).", "s-dftd3, D3 dispersion energies at several volumes (4 atoms): 1 s on 4 vCPUs (AMD EPYC).", "Together these used 6.1 vCPU-minutes."]}}